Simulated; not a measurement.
{"formula": "CeCrPO", "space_group": "P4/nmm", "property": "orbital make-up of the electronic states", "method": {"name": "r²SCAN, with Löwdin's projections of the states", "program": "our DFT code", "known_error": "In our tests on 61 crystals, our DFT code and VASP agreed within 0.05 eV on a centre and 1 point on a share nine times in ten, but another choice of orbitals often changes a share by 10 to 60% of itself, and typically moves a centre by 0.1 eV, or by 0.3 for an early metal's d and 0.7 for a metal's p."}, "notes": ["Our DFT code projects the states on free atoms' orbitals, made orthogonal by Löwdin's method, and our own script averages over energy, so counts and shares are approximate.", "A shell's centre is the mean energy of the middle 80% of its filled states, over all its element's atoms, and its marks are the means around their 10% and 90% points. Its count includes its share of the bonds, so a formally empty shell has one too.", "What a shell has below the lowest energy that is counted, as in the 2s bands of N, O and F, is left out, so its count can be short.", "Energies are from the Fermi level, and states are counted down to −12 eV. A shell may have gaps between its marks, so its centre is a mean and needn't be a level. Weight in a distant band can pull a mark far out, and the centre too.", "Densities of states are of both spins, and are converged to about 5%, except beside narrow peaks and in dips. Those at the Fermi level are averaged over about 0.1 eV, so beside a steep edge they take in its tail.", "The rest of the states lies in shells that aren't named, such as most elements' outer s, or in no orbital, as between the atoms. Most metals' empty p shells aren't projected on, so their neighbours' counts and shares take in part of that weight.", "The d shell of Ce is wide enough to take in part of the neighbours' states, so its weight in the filled states and at the Fermi level can be too high.", "These states are calculated without spin–orbit coupling, which would split Ce 4f.", "The remaining notes are on the crystal's structure and ground state.", "r²SCAN leaves the 4f electron of trivalent Ce at the Fermi level, which can make an insulator a metal. A partly filled 4f shell has several states in r²SCAN, and a calculation can end in one that is up to 0.1 eV per atom above the lowest.", "r²SCAN can give a metal moments that are too large, or that the real one lacks, and can choose the wrong order."], "caution": "The crystal's structure or ground state is in some doubt; see the notes after the results.", "structure": {"origin_choice": 2, "cell": {"a": 3.902, "c": 8.571}, "sites": [["Ce", "2c", 0.25, 0.25, 0.3528], ["Cr", "2a", 0.75, 0.25, 0], ["P", "2c", 0.25, 0.25, 0.8333], ["O", "2b", 0.75, 0.25, 0.5]], "relaxed_in": "r²SCAN", "starting_structure": "a calculated one from the Open Quantum Materials Database"}, "values": {"filled_shells": {"Ce 5d": {"electrons_per_atom": 1.6, "centre_eV": -4.53, "lower_mark_eV": -7.4, "upper_mark_eV": -1.1}, "Ce 4f": {"electrons_per_atom": 1.1, "centre_eV": -1.26, "lower_mark_eV": -4.6, "upper_mark_eV": -0.1}, "Cr 3d": {"electrons_per_atom": 5.0, "centre_eV": -2.18, "lower_mark_eV": -4.6, "upper_mark_eV": -0.6}, "P 3p": {"electrons_per_atom": 3.9, "centre_eV": -3.46, "lower_mark_eV": -5.1, "upper_mark_eV": -1.3}, "O 2p": {"electrons_per_atom": 4.6, "centre_eV": -4.76, "lower_mark_eV": -5.7, "upper_mark_eV": -3.5}}, "states_at_the_fermi_level_per_eV_per_atom": 0.73, "mean_states_per_eV_per_atom_in_ranges_from_the_fermi_level": {"−1.5 to 0 eV": 0.56, "−0.3 to 0 eV": 0.64, "0 to 0.3 eV": 1.04, "0 to 1.5 eV": 2.34}, "shares_at_the_fermi_level_percent": {"Ce 4f": 66, "Cr 3d": 21, "P 3p": 6, "Ce 5d": 4, "O 2p": 1, "the rest": 2}, "states_at_the_fermi_level_per_eV_per_atom_of_its_element": {"Ce 5d": 0.11, "Ce 4f": 1.93, "Cr 3d": 0.61, "P 3p": 0.18, "O 2p": 0.028}}, "ground_state": {"method": "r²SCAN", "program": "our DFT code", "energy_above_hull_meV_per_atom": 0, "magnetic_order": "antiferromagnetic", "kind_of_order_is_decided_in_this_method": false}, "notes_on_the_results": {"notes": ["Within 1.5 eV of the Fermi level the density of states, per eV and atom and averaged over about 0.1 eV, is highest (4.52) at +1.00 eV. It stays above half of that from +0.68 to +1.23 eV. Within 1.5 eV of the Fermi level it is lowest (0.39) at −1.25 eV.", "The remaining notes are on the crystal's structure and ground state.", "The magnetic order is undecided, since the lowest states are too close to rank with confidence.", "In its magnetic order, a distortion shifts atoms by up to 0.01 Å, which is averaged out in the structure that is given."]}, "run_times": {"this_property": ["Our DFT code, r²SCAN single point with density of states (16 atoms, 243 k-points, 1,156-point k-mesh for the density of states, spin-polarised): 39 s on 16 vCPUs (AMD EPYC)."]}}